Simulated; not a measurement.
{"property": "formation energy and charge levels of a defect in a 2D semiconductor or insulator", "host": "monolayer WS₂ (2H)", "formula": "WS2", "defect": "Al on a site of W", "symbol": "Al_W", "series": ["Atoms on a site of W, in monolayer WS₂, with what is put in changing", "Monolayers with Al on the site of a cation, with the host changing"], "method": "Plane-wave PAW DFT in our DFT code, on a free-standing monolayer that repeats only in its plane, with no symmetry and no vibrations. r²SCAN+rVV10 made 66 rough relaxations in a cell of 48 sites at one k-point, from different sites, remade bonds, random moves and net spins, and from the lowest neutral shapes among 120 relaxations in the learned potential PET-MAD and in another. r²SCAN+rVV10 relaxed the lowest few at each charge in the main cell of 108 sites at Γ, and HSE06, which has no dispersion here, relaxed the lowest few of those, and each charge's shape at the next. r²SCAN+rVV10 also tried HSE06's lowest. rev-vdW-DF2 relaxed only r²SCAN+rVV10's lowest, or failing that HSE06's. Each of these three functionals has its own lattice, which is held. Forces were brought under 0.025 eV/Å. The charges from −2 to +2 were tried. The screened hybrid is a single point on HSE06's structure. It is r²SCAN with a share of exact exchange that follows the sheet's calculated screening, from 7% at short range to 100% at long range. Spin–orbit coupling is only in the values that name it, which are single points with any moment along the normal. Each listed charge's lowest state in the main cell was tested by our DFT code's search for lower electronic states. A charged cell is corrected to a lone defect by our own form of the dielectric-slab correction (after Komsa and others, Phys. Rev. X 4, 031044), with r²SCAN+rVV10's static polarisabilities and the far atoms' potentials.", "lab_check_and_known_error": "This kind missed its lab check for levels, sites and ionisation energies, and passed it for the type of doping. The levels were measured by tunnelling in Mo and W dichalcogenides on substrates, while these sheets are free, and are themselves uncertain by 0.1 to 0.35 eV. With spin–orbit shifts added, HSE06's one-electron levels missed 21 measured depths by 0.30 eV on average (14% of the gap, against a mark of 10%), mostly by being shallower, and ordered 87% of clearly different pairs rightly. Its charge transition levels missed 12 by 0.29 eV (15%), the screened hybrid's by 0.27 (14%), and both ordered only 55% rightly. HSE06 had the measured type of doping in 24 of 26 cases, and the site, shape or spin in 10 of 14, some of them measured on thicker crystals, and two hosts' ionisation energies missed by 3% on average. Before doubtful measurements were set aside those were 25 of 29, 10 of 15 and, for three hosts, 6%. No formation energy was checked against a measurement. In r²SCAN+rVV10, and mostly in Mo and W dichalcogenides, a cell about twice as large moved formation energies and levels by 0.02 eV on average (under 1% of the mean energy or gap), though a shallow carrier's can move by 0.2. In that functional VASP repeated 49 formation energies to 0.02 eV on average (0.7% of their mean size), and 99 levels to under 0.01 eV (0.3% of the gap). In 59 cases from across this kind, a search with three times the starts found an HSE06 state that was over 0.1 eV lower (4% of a typical gap) at 10 of 195 charges, by up to 0.85 eV, though at none in a Mo or W dichalcogenide.", "definitions": "A defect counts as named while its guests stay near their sites and no other atom leaves its own by most of a bond. Other defects of the same atoms, such as swaps, weren't searched in full. Charge transition levels are thermodynamic, between the lowest shapes and spins found at each charge, and include the weakly screened energy of charging a sheet in vacuum. Of the band gaps, only the screened hybrid's and G₀W₀'s have that energy too, so a level just beyond another method's edge (a negative depth) can be inside a free sheet's gap. The screened hybrid's depths can be a few tenths of an eV too large, as its gap is mostly wider than G₀W₀'s and lacks spin–orbit coupling. A substrate or a dielectric would narrow the gap, and make donors and acceptors shallower. A carrier spreads over the cell if its mean weight on the outer half of the atoms is over 60% of that on all. A charge that is only such a carrier isn't counted, and a method that doesn't hold a charge has no value for its levels. A defect that is positive at mid-gap acts as a donor, and one that is negative as an acceptor, while a neutral one may still be a deep trap. There two charges are given where a level lies within 0.1 eV, and a neutral defect's spread carrier counts as given up. The screening length is 2π times the in-plane polarisability. One-electron levels are Kohn–Sham eigenvalues above that method's valence band, aligned by the far atoms with no charge correction. They're among the ten bands on either side of the last filled one, less those that spread over the cell. Without spin or spin–orbit coupling each holds two electrons. HSE06's solid reservoirs have r²SCAN+rVV10's cells, which are scaled to its own minimum unless they hold layers, chains or molecules. In a limit that is rich in one of the host's elements, the monolayer sets the other's, and no further compound is considered. A method in which the monolayer is unstable against its elements has no such limits. Heights count from the bent sheet, and nearest atoms are in Å from the defect's middle, with z along the normal. Moments are Hirshfeld's. A small v is a vacancy.", "notes": ["Al_W(+1) has another spin within 0.05 eV in HSE06, so its spin is undecided.", "Al_W(+1) ended with other moments in r²SCAN+rVV10 with spin–orbit coupling than it started with.", "Al_W(0) has another spin within 0.05 eV in HSE06, so its spin is undecided.", "Al_W(0) ended with other moments in r²SCAN+rVV10 with spin–orbit coupling than it started with.", "Al_W(-1) is counted, in r²SCAN+rVV10 and the runs that start from it, with a net spin of 0 μB.", "Al_W(-1) has another spin within 0.05 eV in HSE06, so its spin is undecided.", "In HSE06 the level to the charge +2 lies well inside the valence band, and isn't listed.", "In HSE06 the charge +1 is stable over less than 0.15 eV, which is within the method's error.", "In HSE06 the charge -2 is stable over less than 0.15 eV, which is within the method's error."], "host_values": {"lattice_constants_Å": {"HSE06": [3.159], "r²SCAN+rVV10": [3.17], "rev-vdW-DF2": [3.173]}, "bonds_in_HSE06_Å": {"W–S": [2.4]}, "band_gap_eV": {"HSE06": 2.36, "screened hybrid": 2.93, "r²SCAN+rVV10": 1.97, "rev-vdW-DF2": 1.86, "r²SCAN+rVV10 with spin–orbit coupling": 1.71, "G₀W₀ from r²SCAN, on HSE06's structure": 2.7}, "valence_band_from_the_vacuum_eV": {"HSE06": -6.11, "screened hybrid": -6.43, "r²SCAN+rVV10": -5.95, "rev-vdW-DF2": -5.93, "r²SCAN+rVV10 with spin–orbit coupling": -5.72}, "static_screening_length_in_r²SCAN+rVV10_Å": 37.7, "formation_energy_eV_per_formula_unit": {"HSE06": -2.74, "r²SCAN+rVV10": -2.55, "rev-vdW-DF2": -2.49}}, "formation_energy_when_neutral_eV": {"from fcc Al and bcc W": {"HSE06": 3.28, "r²SCAN+rVV10": 3.0, "rev-vdW-DF2": 3.1}, "on the two limits": "They are lower bounds, since a guest's own compounds with the host's elements may form first, which can raise them by several eV.", "W-rich, with Al from fcc Al": {"HSE06": 3.28, "r²SCAN+rVV10": 3.0, "rev-vdW-DF2": 3.1}, "S-rich, with Al from fcc Al": {"HSE06": 0.53, "r²SCAN+rVV10": 0.45, "rev-vdW-DF2": 0.61}}, "charge_with_the_Fermi_level_at_mid_gap": {"HSE06": "0 or -1", "screened hybrid": "0 or -1", "r²SCAN+rVV10": "0 or -1", "rev-vdW-DF2": "0 or -1"}, "charges_stable_within_the_gap": {"HSE06": [1, 0, -1, -2], "screened hybrid": [1, 0, -1, -2]}, "charge_transition_levels": [{"transition": "(+1/0)", "from_the_vacuum_eV": {"HSE06": -6.05, "screened hybrid": -6.06, "r²SCAN+rVV10": -6.01, "rev-vdW-DF2": -5.98, "r²SCAN+rVV10 with spin–orbit coupling": -5.91}, "above_the_valence_band_eV": {"HSE06": 0.06, "screened hybrid": 0.37, "r²SCAN+rVV10": -0.05, "rev-vdW-DF2": -0.05, "r²SCAN+rVV10 with spin–orbit coupling": -0.18}, "below_the_conduction_band_eV": {"HSE06": 2.3, "screened hybrid": 2.55, "r²SCAN+rVV10": 2.03, "rev-vdW-DF2": 1.92, "r²SCAN+rVV10 with spin–orbit coupling": 1.9}}, {"transition": "(0/-1)", "caution": "Some of these results are doubtful; see the notes after them.", "from_the_vacuum_eV": {"HSE06": -4.86, "screened hybrid": -4.87, "r²SCAN+rVV10": -4.88, "rev-vdW-DF2": -4.98, "r²SCAN+rVV10 with spin–orbit coupling": -4.87}, "above_the_valence_band_eV": {"HSE06": 1.26, "screened hybrid": 1.56, "r²SCAN+rVV10": 1.07, "rev-vdW-DF2": 0.95, "r²SCAN+rVV10 with spin–orbit coupling": 0.86}, "below_the_conduction_band_eV": {"HSE06": 1.1, "screened hybrid": 1.37, "r²SCAN+rVV10": 0.9, "rev-vdW-DF2": 0.92, "r²SCAN+rVV10 with spin–orbit coupling": 0.85}, "notes_on_the_results": {"caution": ["At the charge -1, r²SCAN+rVV10 has another shape or spin than HSE06, and rev-vdW-DF2 starts from that."]}}, {"transition": "(-1/-2)", "caution": "Some of these results are doubtful; see the notes after them.", "from_the_vacuum_eV": {"HSE06": -3.88, "screened hybrid": -3.89, "r²SCAN+rVV10": -3.88, "rev-vdW-DF2": -4.0, "r²SCAN+rVV10 with spin–orbit coupling": -3.87}, "above_the_valence_band_eV": {"HSE06": 2.24, "screened hybrid": 2.54, "r²SCAN+rVV10": 2.07, "rev-vdW-DF2": 1.93, "r²SCAN+rVV10 with spin–orbit coupling": 1.85}, "below_the_conduction_band_eV": {"HSE06": 0.12, "screened hybrid": 0.39, "r²SCAN+rVV10": -0.09, "rev-vdW-DF2": -0.07, "r²SCAN+rVV10 with spin–orbit coupling": -0.14}, "notes_on_the_results": {"caution": ["At the charge -1, r²SCAN+rVV10 has another shape or spin than HSE06, and rev-vdW-DF2 starts from that."]}}], "agreement_of_the_methods": "HSE06, r²SCAN+rVV10 and rev-vdW-DF2 agree on the sign of the formation energy from the elements, and span 0.28 eV, or 9% of the largest. HSE06, screened hybrid, r²SCAN+rVV10 and rev-vdW-DF2 agree on its charge at mid-gap, though a level lies close to there. From the vacuum, the 4 functionals' (+1/0) levels span 0.08 eV, or 3% of HSE06's gap. From the vacuum, the 4 functionals' (0/-1) levels span 0.12 eV, or 5% of HSE06's gap. From the vacuum, the 4 functionals' (-1/-2) levels span 0.12 eV, or 5% of HSE06's gap.", "states": [{"charge": 1, "method": "HSE06", "net_spin_μB": 2, "structure": "One Al lies on a site of W, with 6 S at 2.38 (×2) and 2.43 (×4) Å and 6 W at 3.20 (×2), 3.25 (×2) and 3.27 (×2) Å.", "largest_moments_μB": ["W 0.36", "W 0.36", "W 0.31", "W 0.31", "Al 0.06", "S 0.05", "S 0.05"], "Bader_charges_e": ["Al +2.36"], "one_electron_levels_in_the_gap_eV": {"HSE06": ["0.11: up, filled, 63% on W, 34% on S", "0.71: up, empty, 61% on W, 36% on S", "2.17: up, empty, 77% on W, 22% on S", "0.73: down, empty, 60% on W, 37% on S", "0.93: down, empty, 62% on W, 35% on S", "1.20: down, empty, 62% on W, 33% on S"], "r²SCAN+rVV10 with spin–orbit coupling": ["0.27 (×2): empty", "0.47 (×2): empty"]}, "charge_correction_eV": 0.73, "nearest_atoms": ["Al 0.00 0.00 0.00", "S 1.57 -0.91 -1.53", "S 1.57 -0.91 1.53", "S -0.02 1.90 -1.52", "S -1.65 -0.94 1.52", "S -0.02 1.90 1.53", "S -1.65 -0.94 -1.53", "W 1.60 -2.77 0.00", "W 3.20 0.00 0.00", "W 1.59 2.83 0.00", "W -1.65 -2.79 0.00", "W -1.58 2.86 0.00", "W -3.27 -0.06 0.00"], "next_states_found": [{"higher_by_eV": {"HSE06": 0.0}, "net_spin_μB": 0, "structure": "One Al lies on a site of W, with 6 S at 2.38 (×2) and 2.43 (×4) Å and 6 W at 3.20 (×2), 3.25 (×2) and 3.26 (×2) Å. Its moments are opposed (a broken-symmetry state), so this isn't a true gap between multiplets."}]}, {"charge": 0, "method": "HSE06", "net_spin_μB": 3, "structure": "One Al lies on a site of W, with 6 S at 2.40 Å and 6 W at 3.23 Å.", "largest_moments_μB": ["W 0.35", "W 0.35", "W 0.35", "W 0.35", "W 0.35", "W 0.35", "Al 0.09"], "Bader_charges_e": ["Al +2.37"], "one_electron_levels_in_the_gap_eV": {"HSE06": ["0.20 (×3): up, filled, 63% on W, 34% on S", "2.20: up, empty, 77% on W, 22% on S", "1.14 (×2): down, empty, 60% on W, 37% on S", "1.39: down, empty, 63% on W, 33% on S"], "r²SCAN+rVV10 with spin–orbit coupling": ["0.07: filled", "0.17: filled", "0.53: empty", "0.58: empty", "0.69: empty"]}, "nearest_atoms": ["Al 0.00 0.00 0.00", "S 0.00 1.86 1.53", "S 0.00 1.86 -1.53", "S -1.61 -0.93 -1.53", "S 1.61 -0.93 -1.53", "S -1.61 -0.93 1.53", "S 1.61 -0.93 1.53", "W -1.64 -2.79 0.00", "W -1.60 2.81 0.00", "W 1.64 -2.79 0.00", "W 3.23 -0.02 0.00", "W 1.60 2.81 0.00", "W -3.23 -0.02 0.00"], "next_states_found": [{"higher_by_eV": {"HSE06": 0.02}, "net_spin_μB": 1, "structure": "One Al lies on a site of W, with 6 S at 2.41 Å and 6 W at 3.23 Å. Its moments are opposed (a broken-symmetry state), so this isn't a true gap between multiplets."}]}, {"charge": -1, "method": "HSE06", "net_spin_μB": 2, "structure": "One Al lies 0.05 Å sideways from a site of W, with 6 S at 2.38 (×4) and 2.45 (×2) Å and 6 W at 3.16 (×2), 3.22 (×2) and 3.29 (×2) Å.", "largest_moments_μB": ["W 0.37", "W 0.37", "W 0.30", "W 0.30", "Al 0.06"], "Bader_charges_e": ["Al +2.38"], "one_electron_levels_in_the_gap_eV": {"HSE06": ["0.36 (×2): up, filled, 61% on W, 36% on S", "0.59: up, filled, 62% on W, 34% on S", "0.61: down, filled, 60% on W, 36% on S", "1.35: down, empty, 59% on W, 38% on S", "1.46: down, empty, 63% on W, 33% on S"], "r²SCAN+rVV10 with spin–orbit coupling": ["0.19 (×2): filled", "0.43 (×2): filled", "0.78 (×2): empty"]}, "charge_correction_eV": 0.81, "nearest_atoms": ["Al 0.00 0.00 0.00", "S -0.05 1.82 -1.53", "S 1.55 -0.95 1.53", "S -0.05 1.82 1.53", "S 1.55 -0.95 -1.53", "S -1.67 -0.96 1.52", "S -1.67 -0.96 -1.52", "W 3.16 0.01 0.00", "W 1.59 2.73 0.00", "W -1.62 2.78 0.00", "W 1.60 -2.79 0.00", "W -3.29 -0.06 0.00", "W -1.70 -2.82 0.00"], "next_states_found": [{"higher_by_eV": {"HSE06": 0.0}, "net_spin_μB": 0, "structure": "One Al lies 0.05 Å sideways from a site of W, with 6 S at 2.38 (×4) and 2.45 (×2) Å and 6 W at 3.16 (×2), 3.22 (×2) and 3.29 (×2) Å. Its moments are opposed (a broken-symmetry state), so this isn't a true gap between multiplets."}]}, {"charge": -2, "method": "HSE06", "net_spin_μB": 1, "structure": "One Al lies on a site of W, with 6 S at 2.35 (×2) and 2.42 (×4) Å and 6 W at 3.17 (×2), 3.23 (×2) and 3.27 (×2) Å.", "largest_moments_μB": ["W 0.33", "W 0.33"], "Bader_charges_e": ["Al +2.39"], "one_electron_levels_in_the_gap_eV": {"HSE06": ["0.56: up, filled, 59% on W, 38% on S", "0.69: up, filled, 61% on W, 37% on S", "0.88: up, filled, 62% on W, 34% on S", "0.75: down, filled, 60% on W, 38% on S", "0.86: down, filled, 61% on W, 36% on S", "1.56: down, empty, 61% on W, 35% on S"], "r²SCAN+rVV10 with spin–orbit coupling": ["0.33: filled", "0.54 (×2): filled", "0.70 (×2): filled", "0.94: empty"]}, "charge_correction_eV": 3.21, "nearest_atoms": ["Al 0.00 0.00 0.00", "S 1.54 -0.89 1.53", "S 1.54 -0.89 -1.53", "S -0.03 1.88 -1.52", "S -1.65 -0.91 1.52", "S -0.03 1.88 1.52", "S -1.65 -0.91 -1.52", "W 1.55 -2.77 0.00", "W 3.17 0.05 0.00", "W 1.59 2.81 0.00", "W -1.63 -2.78 0.00", "W -1.61 2.85 0.00", "W -3.27 -0.03 0.00"]}], "lowest_neutral_shapes_of_the_search": [{"method": "r²SCAN+rVV10, roughly, in the small cell", "above_the_lowest_eV": 0.0, "net_spin_μB": 1, "structure": "One Al lies on a site of W, with 6 S at 2.41 Å and 6 W at 3.23 Å."}, {"method": "r²SCAN+rVV10, roughly, in the small cell", "above_the_lowest_eV": 1.76, "net_spin_μB": 1, "structure": "One Al lies 0.62 Å sideways from a site of W, with 6 S at 2.29 (×2), 2.31 (×2) and 2.52 (×2) Å and 4 W at 2.72 (×2), 3.30 and 3.32 Å. Of the host's atoms, these have drawn together: S–S from 3.13 to 2.12 Å."}], "run_times": ["r²SCAN+rVV10 single point in our DFT code (48 atoms): 13 s on 4 vCPUs (AMD EPYC).", "r²SCAN+rVV10 rough relaxations of the search, up to eight in turn, in our DFT code, 17 runs (48 atoms): 51 to 905 s each on 4 vCPUs (AMD EPYC, Intel Xeon).", "relaxations with a learned potential, and not DFT (48 atoms): 7 s on one shared H100.", "relaxations with the learned potential PET-MAD, and not DFT (48 atoms): 71 s on 16 vCPUs (AMD EPYC).", "r²SCAN+rVV10 single point in our DFT code, 7 runs (108 atoms): 21 to 88 s each on 16 vCPUs (AMD EPYC).", "r²SCAN+rVV10 relaxation in our DFT code, 8 runs (108 atoms): 46 to 156 s each on 16 vCPUs (AMD EPYC, Intel Xeon).", "HSE06 single point in our DFT code (108 atoms): 15 s on one H200.", "HSE06 relaxation in our DFT code, 7 runs (108 atoms): 131 to 464 s each on 16 vCPUs (AMD EPYC, Intel Xeon).", "HSE06 relaxation in our DFT code, 4 runs (108 atoms): 15 to 24 s each on one H200.", "HSE06 search for a lower electronic state in our DFT code (108 atoms): 570 s on 32 vCPUs (Intel Xeon).", "r²SCAN+rVV10 search for a lower electronic state in our DFT code, 7 runs (108 atoms): 216 to 2,031 s each on 16 vCPUs (AMD EPYC, Intel Xeon).", "screened hybrid single point in our DFT code (108 atoms): 20 s on one H200.", "screened hybrid single point with a search for a lower electronic state in our DFT code (108 atoms): 2,544 s on 32 vCPUs (Intel Xeon).", "rev-vdW-DF2 single point in our DFT code (108 atoms): 19 s on 16 vCPUs (AMD EPYC).", "rev-vdW-DF2 relaxation with a search for a lower electronic state in our DFT code, 5 runs (108 atoms): 145 to 368 s each on 16 vCPUs (AMD EPYC, Intel Xeon).", "r²SCAN+rVV10 spin–orbit single point in our DFT code (108 atoms): 9 s on one H200.", "r²SCAN+rVV10 spin–orbit single point with a search for a lower electronic state in our DFT code (108 atoms): 693 s on 32 vCPUs (AMD EPYC 9755).", "HSE06 search for a lower electronic state in our DFT code, 4 runs (108 atoms): 27 to 32 s each on one H200.", "screened hybrid single point with a search for a lower electronic state in our DFT code, 4 runs (108 atoms): 59 to 77 s each on one H200.", "r²SCAN+rVV10 spin–orbit single point with a search for a lower electronic state in our DFT code, 3 runs (108 atoms): 25 to 57 s each on one H200.", "r²SCAN+rVV10 spin–orbit single point with a search for a lower electronic state in our DFT code (108 atoms): 36 s on one H100."]}